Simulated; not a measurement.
{"formula": "Ba6TeSe2S3", "space_group": "C2/m", "property": "relaxed structure and formation energy", "method": {"name": "r²SCAN+rVV10", "program": "dft", "known_error": "On compounds with a large volume per atom in our tests, it missed measured formation enthalpies by 0.06 eV per atom and volumes by 1.7% on average. Its competing phases and elements may have used any of our builds. Put on one zero, their energies agreed within 0.13 meV per atom in nine of ten, but about one magnetic run in fifty ended in another state."}, "notes": ["A learned potential took the relaxation's first steps, and DFT finished it. No distortion of lower symmetry was looked for, except any that an order of spins or orbitals brings, so the crystal may be unstable against one.", "The values with spin–orbit coupling rest on a further run, with no atom moved. All the others leave it out.", "The hull is built from a list of measured and predicted phases of these elements, in the same method. Most of those were relaxed by a learned potential and then loosely by DFT, which in a few left the potential's cell as it was.", "A label such as Ba1 counts that element's sites, in the structure's order.", "Our list of phases has no other structure of this formula, so none was compared.", "The gap in r²SCAN+rVV10 is typically 20 to 30% too narrow, by our tests.", "With spin–orbit coupling a gap in r²SCAN+rVV10 is usually too narrow, so it needn't be nearer the real one than the gap without."], "values": {"formation_energy_eV_per_atom": -2.354, "energy_above_hull_meV_per_atom": 21, "cohesive_energy_eV_per_atom": 4.89, "band_gap_eV": 2.04, "gap_is_direct": false, "least_direct_gap_eV": 2.08, "density_g_per_cm3": 4.71, "volume_Å3_per_atom": 35.43, "magnetic_order": "none", "formation_energy_with_spin_orbit_eV_per_atom": -2.353, "band_gap_with_spin_orbit_eV": 1.9, "least_direct_gap_with_spin_orbit_eV": 1.95, "dimensions_of_bonding": 3, "is_polar": false, "nearest_neighbours_Å": {"Ba–S": 3.18, "Ba–Se": 3.29, "Ba–Te": 3.4}, "neighbours": {"Ba1": "3 S (2 at 3.24 and 1 at 3.26 Å) and 3 Se (1 at 3.29 and 2 at 3.31 Å) [BaS₃Se₃ octahedron]", "Ba2": "3 S (1 at 3.18 and 2 at 3.27 Å), 2 Se at 3.32 Å and 1 Te at 3.40 Å [BaS₃Se₂Te octahedron]", "Ba3": "3 S (2 at 3.18 and 1 at 3.24 Å), 1 Se at 3.33 Å and 2 Te at 3.40 Å [BaS₃SeTe₂ octahedron, angles 86 to 94°]", "Te": "6 Ba at 3.40 Å", "Se": "6 Ba at 3.29 to 3.33 Å", "S1": "6 Ba (4 at 3.18 and 2 at 3.26 Å)", "S2": "6 Ba (1 at 3.18, 3 at 3.24 and 2 at 3.27 Å)"}, "lowest_mixture_of_other_formulas": [{"formula": "BaS", "space_group": "Fm-3m", "share_of_atoms": 0.5, "formation_energy_eV_per_atom": -2.448, "structure_is_from": "the Materials Project"}, {"formula": "BaSe", "space_group": "Fm-3m", "share_of_atoms": 0.333, "formation_energy_eV_per_atom": -2.395, "structure_is_from": "the Materials Project"}, {"formula": "BaTe", "space_group": "Fm-3m", "share_of_atoms": 0.167, "formation_energy_eV_per_atom": -2.114, "structure_is_from": "the Materials Project"}], "energy_above_that_mixture_meV_per_atom": 21}, "structure": {"cell": {"a": 20.253, "b": 4.64, "c": 9.302, "beta": 103.38}, "sites": [["Ba", "4i", 0.1656, 0, 0.5872], ["Ba", "4i", 0.1725, 0, 0.0817], ["Ba", "4i", 0.4982, 0, 0.266], ["Te", "2a", 0, 0, 0], ["Se", "4i", 0.3328, 0, 0.6653], ["S", "2c", 0, 0, 0.5], ["S", "4i", 0.3337, 0, 0.1686]], "relaxed_in": "r²SCAN+rVV10", "before_relaxation": {"source": "a calculated one from the Alexandria database", "space_group": "C2/m", "cell": {"a": 20.485, "b": 4.683, "c": 9.412, "beta": 103.42}, "sites": [["Ba", "4i", 0.1659, 0, 0.5872], ["Ba", "4i", 0.1724, 0, 0.0815], ["Ba", "4i", 0.4979, 0, 0.2659], ["Te", "2a", 0, 0, 0], ["Se", "4i", 0.3329, 0, 0.6656], ["S", "2c", 0, 0, 0.5], ["S", "4i", 0.3334, 0, 0.1688]]}}, "notes_on_the_results": {"notes": ["Through its 3 Se and 3 S, Ba1 shares edges with 12 Ba, and corners with 6 Ba (Ba–S/Se–Ba 178 to 180°). Through its 1 Te, 2 Se and 3 S, Ba2 shares edges with 12 Ba, and corners with 6 Ba (Ba–S/Se/Te–Ba 178 to 180°). Through its 2 Te, 1 Se and 3 S, Ba3 shares edges with 12 Ba, and corners with 6 Ba (Ba–S/Se/Te–Ba 178 to 180°).", "The formation energy is relative to bcc Ba, trigonal Te, trigonal Se and orthorhombic S₈.", "No moments survive from a start with parallel spins.", "The band gap is indirect, from Γ to the zone-boundary point k = (1, 0, 0). The least direct gap lies at the zone-boundary point k = (1, 0, 0). Here k is in the reciprocal axes of the conventional cell."]}, "run_times": {"relaxation_and_ground_state": ["The learned potential PET-MAD, first guess at the structure, which DFT may not use (12 atoms): 10 s on 4 vCPUs (AMD EPYC).", "r²SCAN+rVV10 single point, 2 runs (12 atoms): 10 s (15 k-points) and 19 s (24 k-points, spin-polarised) on 4 vCPUs (AMD EPYC).", "r²SCAN+rVV10 relaxation, 2 runs (12 atoms): 8 s (24 k-points, 5 steps) and 14 s (96 k-points, 2 steps) on 16 vCPUs (AMD EPYC).", "r²SCAN+rVV10 single point with band energies, 2 runs (12 atoms, 24 k-points): 11 s (bands at 44 k-points) and 12 s (bands at 74 k-points) on 16 vCPUs (AMD EPYC).", "r²SCAN+rVV10 single point with band energies (12 atoms, 24 k-points, bands at 11 k-points): 16 s on 4 vCPUs (AMD EPYC).", "r²SCAN+rVV10+SOC single point with band energies, 2 runs (12 atoms, 15 k-points): 14 s (bands at 11 k-points) and 20 s (with a search for the band edges over many further k-points) on 16 vCPUs (AMD EPYC).", "Together these used 25 vCPU-minutes."]}}